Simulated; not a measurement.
{"property": "energy of a planar fault", "host": "Si", "host_structure": "diamond-cubic", "fault": "coherent twin boundary on (1 1 1)", "condition": "2×10²⁰ free electrons per cm³", "series": ["The coherent twin boundary on (1 1 1) in diamond-cubic Si, by free carriers"], "definition": "The energy is the excess over the perfect crystal, for each unit of the fault's area. The carriers have a uniform background of opposite charge in place of dopants, in the neutral crystal's lattice. The smearing weakens their binding, and a deep level can draw only on the carriers of this short cell.", "method": "r²SCAN, with plane waves and PAW, in a periodic cell of 44 atoms with no vacuum, and two boundaries in its 69 Å. The stacking defines the structure, so none was searched for. The atoms and the cell relaxed along the normal, keeping the threefold symmetry. The plane waves faded out smoothly about a cutoff of 300 eV, with Gaussian smearing of 0.1 eV, and energies are taken to zero width. It was relaxed on 13×13×1 k-points, and its energy is on 26×26×2. The DFT code's search for lower electronic states ran on each final structure, and included magnetic ones. HSE06, PBEsol and LDA repeated it as single points on r²SCAN's structures, at 300, 300 and 300 eV. The structures were scaled by 0.998 for PBEsol and 0.992 for LDA, which brings the pure host to that functional's own volume. HSE06 took the coarser mesh, and its energies add r²SCAN's change from that to the finer one. There is no spin–orbit coupling, and no vibration or temperature. Neighbours are listed out to 2.88 Å, or to 1.22 times the nearest one's distance if that is more.", "known_errors": "Against measured intrinsic, I2 and single Shockley faults in 20 semiconductors, the median error was 10% (6 mJ/m²) in r²SCAN, 11% in HSE06, 18% in PBEsol and 29% in LDA. r²SCAN missed by a factor of 1.7 to 4.6 in ZnO, where it was low, and in GaN, InN, BeO, ZnS and ZnSe, where it was high. Other stackings' energies weren't checked. Cells half as long again moved 14 faults' energies by 1.2 mJ/m² (0.5%) on average, and at most by 9 (2.5%). The effect of strain or of carriers hasn't been checked against measurements.", "fault_energy_mJ_per_m2": {"r2SCAN": 21.7, "HSE06": 21.9, "PBEsol": 9.6, "LDA": 10.0}, "agreement": "The methods agree on the sign. They span 12.3, or 78% of their mean size.", "at_the_fault_r2SCAN": {"energy_for_each_cell_of_the_plane_meV": 17.4, "area_of_that_cell_ang2": 12.84, "on_the_coarser_mesh_mJ_per_m2": 20.9, "expansion_along_the_normal_ang": 0.011, "layers_by_cubic_or_hexagonal_stacking": "ccccchcccccccccchccccc", "nearest_inequivalent_atoms": [{"element": "Si", "height_ang": -5.12, "stacking": "cubic", "neighbours_ang": "4 Si at 2.357", "bader_charge_e": 0.0}, {"element": "Si", "height_ang": -4.33, "stacking": "cubic", "neighbours_ang": "4 Si at 2.357", "bader_charge_e": 0.0}, {"element": "Si", "height_ang": -1.98, "stacking": "cubic", "neighbours_ang": "4 Si at 2.358", "bader_charge_e": 0.0}, {"element": "Si", "height_ang": -1.19, "stacking": "hexagonal", "neighbours_ang": "3 Si at 2.358, 1 Si at 2.375", "bader_charge_e": -0.02}]}, "perfect_crystal_r2SCAN": {"space_group": "Fd-3m (227)", "unstrained_cell_to_which_the_indices_refer": {"a_ang": 5.444, "b_ang": 5.444, "c_ang": 5.444, "alpha": 90.0, "beta": 90.0, "gamma": 90.0}, "bulk_modulus_at_fixed_shape_and_sites_GPa": 97, "unstrained_gap_eV": 0.77, "atoms": [{"element": "Si", "neighbours_ang": "4 Si at 2.358", "bader_charge_e": 0.0}]}, "structure_r2SCAN": {"space_group": "P6_3/mmc (194)", "cell_ang": [[3.85, 0.0, 0.0], [1.925, 3.334, 0.0], [0.0, 0.0, 69.176]], "atoms_ang": ["Si 0.000 0.000 -0.011", "Si 0.000 0.000 2.347", "Si 3.850 2.223 3.132", "Si 3.850 2.223 5.489", "Si 1.925 1.111 6.275", "Si 1.925 1.111 8.632", "Si 0.000 0.000 9.417", "Si 0.000 0.000 11.775", "Si 3.850 2.223 12.559", "Si 3.850 2.223 14.915", "Si 1.925 1.111 15.703", "Si 1.925 1.111 18.078", "Si 3.850 2.223 18.866", "Si 3.850 2.223 21.222", "Si 0.000 0.000 22.006", "Si 0.000 0.000 24.364", "Si 1.925 1.111 25.149", "Si 1.925 1.111 27.506", "Si 3.850 2.223 28.291", "Si 3.850 2.223 30.649", "Si 0.000 0.000 31.434", "Si 0.000 0.000 33.792", "Si 1.925 1.111 34.577", "Si 1.925 1.111 36.935", "Si 3.850 2.223 37.720", "Si 3.850 2.223 40.078", "Si 0.000 0.000 40.863", "Si 0.000 0.000 43.220", "Si 1.925 1.111 44.005", "Si 1.925 1.111 46.363", "Si 3.850 2.223 47.147", "Si 3.850 2.223 49.503", "Si 0.000 0.000 50.291", "Si 0.000 0.000 52.666", "Si 3.850 2.223 53.454", "Si 3.850 2.223 55.810", "Si 1.925 1.111 56.594", "Si 1.925 1.111 58.952", "Si 0.000 0.000 59.737", "Si 0.000 0.000 62.094", "Si 3.850 2.223 62.880", "Si 3.850 2.223 65.237", "Si 1.925 1.111 66.022", "Si 1.925 1.111 68.380"]}, "notes_on_the_results": {"doubts": ["In HSE06 the DFT code warned of excitonic_instability. That is a numerical caution on a cell with little or no gap, and not a finding."]}, "run_times": ["r²SCAN relaxation of the perfect crystal, in the DFT code (2 atoms): 6 s on 8 vCPUs (AMD EPYC).", "r²SCAN relaxation of a fault, with single points of it and of the perfect crystal, in the DFT code (44 atoms): 160 s on 16 vCPUs (AMD EPYC).", "HSE06 single points on r²SCAN's structures, in the DFT code (44 atoms): 22 s on one H100.", "PBEsol search for the perfect crystal's volume, in the DFT code (2 atoms): 4 s on 8 vCPUs (AMD EPYC).", "PBEsol single points on r²SCAN's structures, in the DFT code (44 atoms): 72 s on 16 vCPUs (AMD EPYC).", "LDA search for the perfect crystal's volume, in the DFT code (2 atoms): 4 s on 8 vCPUs (AMD EPYC).", "LDA single points on r²SCAN's structures, in the DFT code (44 atoms): 67 s on 16 vCPUs (AMD EPYC)."]}